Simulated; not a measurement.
{"formula": "BaGa2O3S", "space_group": "Imm2", "property": "band gap under pressure", "method": {"name": "r²SCAN, from cells of slightly less and more volume with the shape and atoms relaxed, at 0 K", "program": "dft", "known_error": "In our tests of r²SCAN on nine mostly stiff crystals without moments, the gap's dE/d ln V was on average 1.0 eV from the measured one and its dE/dP 7 meV per GPa, though a soft crystal's error per GPa can be many times that."}, "notes": ["The remaining notes are on the crystal's structure and ground state.", "The gap in r²SCAN is typically 20 to 30% too narrow, by our tests."], "structure": {"cell": {"a": 8.957, "b": 9.911, "c": 5.509}, "sites": [["Ba", "2a", 0, 0, 0], ["Ba", "2b", 0, 0.5, 0.3278], ["Ga", "8e", 0.1951, 0.1879, 0.4879], ["O", "4d", 0, 0.2017, 0.3883], ["O", "8e", 0.2176, 0.1717, 0.8188], ["S", "4c", 0.304, 0, 0.3303]], "relaxed_in": "r²SCAN", "starting_structure": "a calculated one, made by putting other elements into a structure from the Materials Project or the Crystallography Open Database and relaxing it with the learned potential PET-OMat"}, "values": {"gap_slope_with_pressure_meV_per_GPa": 28.9, "gap_slope_with_log_volume_eV": -2.02, "least_direct_gap_slope_with_log_volume_eV": -1.36, "hydrostatic_bulk_modulus_GPa": 69.7}, "ground_state": {"method": "r²SCAN", "program": "dft", "energy_above_hull_meV_per_atom": 14, "band_gap_eV": 3.6, "magnetic_order": "none"}, "notes_on_the_results": {"notes": ["With 2% less and more volume (steps of 0.02 in ln V), and the shape and atoms relaxed, the pressure changes by +1.46 and −1.32 GPa, which is a bulk modulus of 69.7 GPa. Each 1% of volume changes a by 0.31%, b by 0.45% and c by 0.24%.", "The r²SCAN gap changes by +40 meV when squeezed and by −41 meV when stretched, so dE/d ln V is −2.02 eV and dE/dP is 28.9 meV per GPa.", "The least direct gap changes by +27 meV when squeezed and by −27 meV when stretched, so its dE/d ln V is −1.36 eV and its dE/dP is 19.6 meV per GPa."]}, "run_times": {"this_property": ["r²SCAN relaxation in a fixed cell, 6 runs (14 atoms, 192 k-points): from 18 s (2 steps) to 25 s (5 steps) on 16 vCPUs, summing to 2.1 min.", "r²SCAN single point with band energies, 3 runs (14 atoms, 45 k-points): from 19 s to 20 s (both of those: bands at 36 k-points) on 4 vCPUs (AMD EPYC), summing to 58 s.", "Together these used 38 vCPU-minutes."]}}